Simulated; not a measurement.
{"formula": "Ag3PSe4", "space_group": "Pmn2_1", "property": "point defect", "of": {"defect": "O on Se's site", "site": ["Se", "2a", 0, 0.8105, 0.0744]}, "method": {"name": "r²SCAN supercell at one k-point, searched from several starting structures in PBEsol, corrected for its size, and set against HSE06's band edges", "program": "VASP 6.6.1, with our DFT code for the band edges and the permittivity, and pydefect 0.10.1 for the correction", "known_error": "This sort of defect wasn't checked systematically, but donors' levels deeper than 0.1 eV were 0.4 eV from measured ones on average, and anion vacancies' 0.6 eV; formation energies were 0.5 eV off for Schottky and Frenkel pairs, nearly all in halides, and a like calculation of neutral oxygen vacancies was 0.8 eV off."}, "notes": ["An electron that might trap itself beside it wasn't sought. Only the nearest neighbours are listed, so longer bonds may be left out.", "The remaining notes are on the crystal's structure and ground state.", "r²SCAN puts Cu's and Ag's filled d levels too high, so such a compound's gap is typically 0.6 to 1.1 eV too narrow, and can close."], "caution": "Some of these results are doubtful; see the notes after them.", "structure": {"cell": {"a": 7.959, "b": 7.343, "c": 6.674}, "sites": [["Ag", "2a", 0, 0.1622, 0], ["Ag", "4b", 0.2045, 0.2793, 0.3778], ["P", "2a", 0, 0.7984, 0.4077], ["Se", "2a", 0, 0.0645, 0.5694], ["Se", "2a", 0, 0.8105, 0.0744], ["Se", "4b", 0.2252, 0.6372, 0.5032]], "relaxed_in": "r²SCAN", "starting_structure": "a calculated one from the Materials Project"}, "values": {"stable_charges": null, "transition_levels": null, "formation_energy_with_fermi_level_at_valence_band_top_eV": null, "formation_energy_with_fermi_level_in_mid_gap_eV": null}, "ground_state": {"method": "r²SCAN", "program": "our DFT code", "energy_above_hull_meV_per_atom": 2, "magnetic_order": "none"}, "notes_on_the_results": {"notes": ["Charges from +2 to −2 were calculated, in a supercell of 48 atoms whose images lie 9.9 Å apart. There, at one mean-value k-point, away from Γ, VASP relaxed 15 defect structures with PBEsol, and then, with r²SCAN, the best at each charge that the defect held. A relaxation stops, often at its first step in the second functional, once it is predicted to gain under 4 meV more in the first or 8 meV in the second, and that gain is counted. One that runs out of steps may have up to 50 meV left. The size correction (after Kumagai and Oba) uses a static permittivity of 10.7 to 11.8 by axis. Of three sites it is on the one that is lowest at a charge of 0, by 0.14 and 0.23 eV in PBEsol. Its other charges were started only there, and on another site its levels may differ.", "The band edges are HSE06's, by our DFT code, 1.4 eV apart. Aligned by the mean electrostatic potential, HSE06's valence-band top lies 0.38 eV below r²SCAN's, and its conduction-band bottom 0.21 eV above r²SCAN's, whose gap is 0.82 eV with the supercell's settings. Unless it is said below, a deep level stays put while those edges move, so its depth changes by that edge's shift.", "The defect's levels aren't settled, since at a charge of −2 the whole cell rearranged. Started from the same rearrangement, the perfect supercell gains nothing that matters in PBEsol, so the rearrangement is the defect's own, and reaches too far for this cell.", "The study goes on without counting those runs of the defect, so none of the numbers below is settled. That leaves no calculated state at a charge of −2, though one there may be stable. It may lie far lower, so any formation energy below may be far too high, and any charge beyond those that were calculated is a guess. The states that are counted give no level in the gap.", "At a charge of 0, it has 1 P at 1.50 Å and 1 Ag at 2.34 Å, where Se had 1 P at 2.23 Å and 3 Ag at 2.63 to 2.77 Å, and lies 0.7 Å off the site.", "Formation energy, not settled: 0.76 eV with the Fermi level in mid-gap (0.76 eV at the valence-band top and 0.76 eV at the conduction-band bottom), under the conditions of growth that favour the defect most, with chemical potentials, counted from the elements at 0 K, of −2.76 eV for O and 0.00 eV for Se, in equilibrium with solid Ag₇PSe₆ from the Materials Project and solid P₂O₅ from the Materials Project. These energies put the crystal 2 meV per atom above its competing phases of other formulas, which is within the functional's error, so it is taken as level with them, which narrows the chemical potentials' range or fixes them.", "At a charge of −2 at least one starting structure didn't settle, or rearranged the whole cell, and is left out.", "These further numbers aren't settled. A state at a charge of −2 isn't counted, since the whole cell rearranged. If it is counted, then by r²SCAN's own states, at 0 and −2, the uncounted state at a charge of −2 misses being stable by 0.21 eV.", "The remaining notes are on the crystal's structure and ground state.", "The crystal's relaxation moved far from the starting structure."]}, "run_times": {"this_property": ["Our DFT code, r²SCAN single point (16 atoms, 36 k-points): 24 s on 4 vCPUs (AMD EPYC).", "Our DFT code, HSE06 single point with band energies (16 atoms, 54 k-points, bands at 1 k-point): 6.0 min on 16 vCPUs (Intel Xeon).", "Our DFT code, r²SCAN single point with band energies (16 atoms, 54 k-points, bands at 4 k-points): 28 s on 4 vCPUs (AMD EPYC).", "Our DFT code, r²SCAN DFPT Γ-point phonons, permittivity and Born charges with their ground state (16 atoms, 72 k-points, 252-point k-mesh for the density and further k-points of its own for the field's response): 6.7 min on 16 vCPUs (Intel Xeon).", "pydefect, finite-size charge corrections, 13 runs: 1 to 3 s each on 4 vCPUs, summing to 26 s.", "Its runs, timed or not, include those on the perfect crystal, and any on an element, but not those behind its hull of competing phases."]}}